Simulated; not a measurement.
{"formula": "Zr6TiPd", "space_group": "I4/mmm", "property": "altermagnetism and spin splitting", "method": {"name": "r²SCAN", "program": "dft", "known_error": "Its classing of a given order agreed with a second analysis for all 137 antiferromagnets in our tests, so it is as sure as the calculated order and structure."}, "notes": ["The remaining notes are on the crystal's structure and ground state.", "r²SCAN can give a metal moments that are too large, or that the real one lacks, and can choose the wrong order."], "caution": "The crystal's structure or ground state is in some doubt; see the notes after the results.", "structure": {"cell": {"a": 4.714, "c": 15.368}, "sites": [["Zr", "4e", 0, 0, 0.2434], ["Zr", "8g", 0, 0.5, 0.1145], ["Ti", "2a", 0, 0, 0], ["Pd", "2b", 0, 0, 0.5]], "relaxed_in": "r²SCAN", "starting_structure": "a calculated one from the Alexandria database"}, "values": {"is_altermagnet": false, "largest_spin_moment_within_a_sphere_μB": 1.61}, "ground_state": {"method": "r²SCAN", "program": "dft", "energy_above_hull_meV_per_atom": 76, "magnetic_order": "antiferromagnetic", "kind_of_order_is_decided_in_this_method": false}, "notes_on_the_results": {"notes": ["In the calculated order, spins are parallel out to 6.67 Å, and opposed in half of the Ti–Ti pairs at 8.38 Å and in none at 9.43 Å. The real crystal's pattern can be another.", "It isn't an altermagnet, since a translation takes one spin's atoms to the other's, which makes the two spins' bands the same at every k-point. None of the orders that were searched is one.", "The remaining notes are on the crystal's structure and ground state.", "The magnetic order is undecided, since the lowest states are too close to rank with confidence."]}}